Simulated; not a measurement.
{"formula": "RbTaBr6", "space_group": "F-43m", "property": "orbital make-up of the electronic states", "method": {"name": "r²SCAN+rVV10, with Löwdin's projections of the states", "program": "our DFT code", "known_error": "In our tests on 61 crystals, our DFT code and VASP agreed within 0.05 eV on a centre and 1 point on a share nine times in ten, but another choice of orbitals often changes a share by 10 to 60% of itself, and typically moves a centre by 0.1 eV, or by 0.3 for an early metal's d and 0.7 for a metal's p."}, "notes": ["Our DFT code projects the states on free atoms' orbitals, made orthogonal by Löwdin's method, and our own script averages over energy, so counts and shares are approximate.", "A shell's centre is the mean energy of the middle 80% of its filled states, over all its element's atoms, and its marks are the means around their 10% and 90% points. Its count includes its share of the bonds, so a formally empty shell has one too.", "Energies are from the valence-band top, and states are counted down to −17 eV. A shell may have gaps between its marks, so its centre is a mean and needn't be a level. Weight in a distant band can pull a mark far out, and the centre too.", "The shares of the highest filled and the lowest empty state are means over any states that are degenerate with them. Those within 0.3 eV can differ, since a flatter band nearby can outweigh that state.", "The rest of the states lies in shells that aren't named, such as most elements' outer s, or in no orbital, as between the atoms. Most metals' empty p shells aren't projected on, so their neighbours' counts and shares take in part of that weight.", "These states are calculated without spin–orbit coupling, which would split Br 4p, Rb 4p and Ta 5d.", "The remaining notes are on the crystal's structure and ground state.", "The gap of a halide in r²SCAN+rVV10 is typically 25 to 35% too narrow, by our tests.", "With spin–orbit coupling a gap in r²SCAN+rVV10 is usually too narrow, so it needn't be nearer the real one than the gap without."], "values": {"filled_shells": {"Rb 4p": {"electrons_per_atom": 6.0, "centre_eV": -9.52, "lower_mark_eV": -9.5, "upper_mark_eV": -9.5}, "Ta 5d": {"electrons_per_atom": 3.4, "centre_eV": null, "lower_mark_eV": null, "upper_mark_eV": -2.5}, "Br 4p": {"electrons_per_atom": 5.3, "centre_eV": -1.71, "lower_mark_eV": -3.4, "upper_mark_eV": -0.4}}, "shares_within_0.3_eV_of_the_valence_band_top_percent": {"Br 4p": 100}, "shares_within_0.3_eV_of_the_conduction_band_bottom_percent": {"Ta 5d": 70, "Br 4p": 25, "the rest": 4}, "shares_of_the_highest_filled_state_percent": {"Br 4p": 100}, "shares_of_the_lowest_empty_state_percent": {"Ta 5d": 72, "Br 4p": 22, "the rest": 6}}, "structure": {"cell": {"a": 10.421}, "sites": [["Rb", "4a", 0, 0, 0], ["Ta", "4c", 0.25, 0.25, 0.25], ["Br", "24g", 0.0084, 0.25, 0.25]], "relaxed_in": "r²SCAN+rVV10", "starting_structure": "a calculated one, made by putting other elements into a structure from the Materials Project or the Crystallography Open Database and relaxing it with the learned potential PET-OMat"}, "ground_state": {"method": "r²SCAN+rVV10", "program": "our DFT code", "energy_above_hull_meV_per_atom": 27, "magnetic_order": "none"}, "notes_on_the_results": {"notes": ["Part of Ta 5d lies far down, among the s bands, which pull its lower mark down to −9.9 eV, and can pull its centre too, which comes out at −3.30 eV, so neither is given as a value.", "The highest energy at which Rb 4p holds most of the states is −9.44 eV, and the next band begins 4.75 eV above that.", "The remaining notes are on the crystal's structure and ground state.", "The crystal lies 27 meV per atom above another structure of this formula, one from OQMD in space group C2/c."]}, "run_times": {"this_property": ["Our DFT code, r²SCAN+rVV10 single point with density of states (8 atoms, 4×4×4 k-mesh, 9×9×9 k-mesh for the density of states): 15 s on 16 vCPUs (Intel Xeon)."]}}